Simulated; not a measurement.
{"formula": "Ba4SiSeI2", "space_group": "P2/m", "property": "band gap", "method": {"name": "HSE06, without phonons or spin–orbit coupling, but for the values that name the coupling", "program": "dft", "known_error": "In our tests on 27 semiconductors to which it gave under 1 eV, HSE06 missed the measured gap by 0.2 eV on average."}, "notes": ["The change that spin–orbit coupling makes to the gap is from HSE06 made self-consistent with it."], "caution": "Some of these results are doubtful; see the notes after them.", "values": {"band_gap_eV": 0.33, "gap_type": "direct", "valence_top_at": "Γ", "conduction_bottom_at": "Γ", "least_direct_gap_eV": 0.33, "band_gap_with_spin_orbit_eV": 0.33, "least_direct_gap_with_spin_orbit_eV": 0.33}, "structure": {"cell": {"a": 8.318, "b": 4.847, "c": 8.703, "beta": 108.86}, "sites": [["Ba", "2m", 0.255, 0, 0.7934], ["Ba", "2n", 0.2304, 0.5, 0.2103], ["Si", "1a", 0, 0, 0], ["Se", "1e", 0.5, 0.5, 0], ["I", "1f", 0, 0.5, 0.5], ["I", "1g", 0.5, 0, 0.5]], "relaxed_in": "r²SCAN+rVV10", "starting_structure": "a calculated one from the Alexandria database"}, "ground_state": {"method": "r²SCAN+rVV10", "program": "dft", "energy_above_hull_meV_per_atom": 11, "band_gap_eV": 0.0, "band_gap_with_spin_orbit_eV": 0.0, "magnetic_order": "none"}, "notes_on_the_results": {"notes": ["In so narrow a gap the coupling may have inverted the bands, which this calculation doesn't check.", "The remaining notes are on the crystal's structure and ground state.", "The ground state's bands, in r²SCAN+rVV10, touch or overlap only slightly, and that functional can close a real gap."]}, "run_times": {"this_property": ["HSE06 single point with band energies, 8 runs (8 atoms): from 10 s (30 k-points, bands at 7 k-points) to 39 s (50 k-points, bands at 5 k-points) on 16 vCPUs, summing to 2.6 min.", "HSE06+SOC single point (8 atoms, 30 k-points): 49 s on 16 vCPUs (AMD EPYC).", "HSE06+SOC single point with band energies, 2 runs (8 atoms, 30 k-points, bands at 5 k-points): 85 to 88 s each on 16 vCPUs (AMD EPYC).", "Together these used 1.7 vCPU-hours."]}}